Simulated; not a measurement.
{"formula": "AgSbAsO6", "space_group": "C2/c", "property": "surface energy and band edges", "of": {"face": "(1 1 -2)", "termination": "O, with O at 0.13 Å and O at 0.21 Å beneath it as cut"}, "method": {"name": "r²SCAN on a slab", "program": "dft", "known_error": "Magnets with a gap are untested, and on ten faces of other crystals ionisation energies were on average 0.8 eV too low in r²SCAN and 0.4 eV off in HSE06, and up to 1.7 and 1.1 too low."}, "notes": ["The slab was started in the crystal's magnetic order, and no other was tried at the face.", "The moments are sizes, for each element's outermost atoms, however deep those lie. Each is within a sphere whose radius is about 0.4 of its atom's shortest bond, so a change in that bond at the face changes the value by that alone.", "The cut breaks 6.1 Ag–O (2.17 to 2.64 Å), 3.1 As–O (1.87 Å) and 3.1 Sb–O (1.96 Å) bonds per nm², for the two new faces together.", "The slab's atoms weren't shaken in DFT, so any distortion that orders the orbitals at the face may have been missed. In our tests with a U on six faces whose ions have a choice of orbitals, shaking lowered two surface energies, by 12 and 23%.", "The slab is bare and stoichiometric. A learned potential (PET-OMat) chose its cut and starting positions, from which r²SCAN relaxed it, with its middle held. A reconstruction may have been missed.", "The values leave out spin–orbit coupling.", "The remaining notes are on the crystal's structure and ground state.", "r²SCAN can choose the wrong magnetic order, or give one to a crystal that really has none."], "caution": "The crystal's structure or ground state is in some doubt; see the notes after the results.", "structure": {"cell": {"a": 5.004, "b": 8.95, "c": 9.625, "beta": 92.28}, "sites": [["Ag", "4a", 0, 0, 0], ["Sb", "4e", 0, 0.3023, 0.25], ["As", "4e", 0, 0.6346, 0.25], ["O", "8f", 0.1413, 0.4793, 0.3564], ["O", "8f", 0.1788, 0.2282, 0.8565], ["O", "8f", 0.2055, 0.1496, 0.3625]], "relaxed_in": "r²SCAN", "starting_structure": "a calculated one from the Alexandria database", "slab": {"atoms": 216, "thickness_A": 19.7, "surface_cell": {"a": 10.25, "b": 12.78, "gamma": 88.1}}}, "values": {"surface_energy_J_per_m2": 0.82, "ionisation_energy_eV": 7.53, "electron_affinity_eV": 6.92, "gap_at_face_eV": 0.61, "tensile_surface_stress_averaged_over_directions_N_per_m": -0.3, "outer_atoms_move_out_from_slab_middle_A": {"O": -0.02}, "moment_within_spheres_of_topmost_atoms_μB": {"Ag": 0.41}, "their_moment_within_spheres_in_the_crystal_μB": {"Ag": 0.47}}, "ground_state": {"method": "r²SCAN", "program": "dft", "energy_above_hull_meV_per_atom": 33, "magnetic_order": "antiferromagnetic"}, "notes_on_the_results": {"notes": ["HSE06 wasn't run on this slab, and so gives no band edges, but it gives the crystal a gap of 1.94 eV.", "The remaining notes are on the crystal's structure and ground state.", "The crystal's relaxation began in space group P-31c with 18 atoms in the primitive cell, and didn't keep that symmetry.", "Against the structure on which the magnetic orders were first compared, the lowest one's relaxation strains the crystal by up to 2.6% and shifts atoms by up to 0.34 Å.", "Without a U, the gap in r²SCAN of a compound with moments on an open d shell can be several times too narrow."]}, "run_times": {"this_property": ["The learned potential PET-OMat, first guess at the structure, which DFT may not use (36 atoms): 14 s on 4 vCPUs (AMD EPYC).", "The learned potential PET-OMat, screening and relaxations of candidate slabs, 6 runs: from 7 s (at most 96 atoms) to 12 min (at most 200 atoms, 10 faces) on 16 vCPUs, summing to 25 min.", "r²SCAN relaxation in a fixed cell, 10 runs (spin-polarised, cell with vacuum): from 2.9 min (144 atoms, 6 k-points, 7 steps) to 25 min (216 atoms, 6 k-points, 7 steps) on 16 vCPUs, summing to 2.1 h.", "r²SCAN relaxation in a fixed cell (216 atoms, 12 k-points, spin-polarised, cell with vacuum, 6 steps): 7.2 min on 32 vCPUs (AMD EPYC).", "r²SCAN single point, 12 runs (spin-polarised): from 46 s (36 atoms, 99 k-points) to 16 min (216 atoms, 6 k-points, cell with vacuum) on 16 vCPUs, summing to 78 min.", "r²SCAN single point (216 atoms, 30 k-points, spin-polarised, cell with vacuum): 22 min on 32 vCPUs (Intel Xeon).", "HSE06 single point with band energies (18 atoms, 32 k-points, bands at 6 k-points, spin-polarised): 61 s on 16 vCPUs (AMD EPYC).", "r²SCAN single point with band energies (18 atoms, 32 k-points, bands at 1 k-point, spin-polarised): 26 s on 4 vCPUs (Intel Xeon).", "r²SCAN single point with band energies, 3 runs (spin-polarised): from 13 s (18 atoms, 108 k-points, bands at 1 k-point) to 22 min (216 atoms, 9 k-points, bands at 14 k-points, cell with vacuum) on 16 vCPUs (Intel Xeon), summing to 45 min.", "HSE06 single point (72 atoms, 12 k-points, spin-polarised, cell with vacuum): 15 min on 32 vCPUs (Intel Xeon).", "Together these used 97 vCPU-hours.", "These runs were for 4 cuts of its faces together."]}}